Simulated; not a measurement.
{"formula": "Ca6ZrSe8", "space_group": "Fm-3m", "property": "quasiparticle band gap", "method": {"name": "G₀W₀ from r²SCAN, without phonons or spin–orbit coupling, but for the values that name the coupling", "program": "dft", "known_error": "In our tests on nine chalcogenides, nitrides and silicides of early transition metals, G₀W₀ from r²SCAN missed the measured gap by 0.15 eV on average, and was usually too wide."}, "notes": ["For the gap with spin–orbit coupling, each band edge is moved as the coupling moves it in r²SCAN.", "Excitons absorb light below this gap: by some tens of meV in a covalent semiconductor, by up to several tenths of an eV in an oxide, and by 1 to 4 eV where molecular ions or separate groups, such as NO₂⁻ or VO₄³⁻, hold them.", "The DFT code gives the quasiparticle levels, and our own scripts extrapolate them in plane waves and k-points and interpolate them onto a denser mesh of k-points.", "Coordinates of k are in the reciprocal axes of the conventional cell."], "caution": "Some of these results are doubtful; see the notes after them.", "values": {"band_gap_eV": 3.25, "gap_type": "direct, or nearly so", "valence_top_at": "Γ", "conduction_bottom_at": "Γ", "least_direct_gap_eV": 3.25, "numerical_error_eV": 0.06, "quasiparticle_weight_at_valence_top": 0.78, "quasiparticle_weight_at_conduction_bottom": 0.78, "gap_between_the_same_states_in_r²SCAN_eV": 2.01, "gap_between_the_same_states_with_bare_exchange_eV": 9.0, "band_gap_with_spin_orbit_eV": 3.1, "gap_type_with_spin_orbit": "direct", "least_direct_gap_with_spin_orbit_eV": 3.1}, "structure": {"cell": {"a": 11.72}, "sites": [["Ca", "24d", 0, 0.25, 0.25], ["Zr", "4a", 0, 0, 0], ["Se", "8c", 0.25, 0.25, 0.25], ["Se", "24e", 0.2331, 0, 0]], "relaxed_in": "r²SCAN+rVV10", "starting_structure": "a calculated one, made by putting other elements into a structure from the Materials Project or the Crystallography Open Database and relaxing it with the learned potential PET-OMat"}, "ground_state": {"method": "r²SCAN+rVV10", "program": "dft", "energy_above_hull_meV_per_atom": 12, "band_gap_eV": 1.99, "magnetic_order": "none"}, "notes_on_the_results": {"notes": ["G₀W₀ starts from r²SCAN without rVV10, whose gap on this structure is 2.01 eV.", "Other k-points, in another valley or along a flat band, lie so near an edge in energy that whether the gap is direct is too close to tell. Taken at face value, the conduction band is 0.03 eV higher at a point near k = (0.6, 0, 0) than at Γ.", "On 16 k-points, with the screening and the empty bands cut off at 100 eV, G₀W₀'s gap is an unconverged 3.08 eV. Extrapolating the mesh, from 8 and 16 points, changes that by +0.03 eV. Extrapolating the basis, by runs with harder PAW files and cutoffs of up to 260 eV on a coarser mesh, and by a remainder that is fitted to higher cutoffs in small cells, changes it by +0.13 eV. The numerical error is about ±0.06 eV, mostly from the basis."]}, "run_times": {"this_property": ["G₀W₀@r²SCAN quasiparticle energies with their ground state, 5 runs (15 atoms): from 22 s (1 k-point, 1,014 bands, 100 eV screening cutoff) to 54 s (1 k-point, 2,037 bands, 165 eV screening cutoff) on 4 vCPUs (AMD EPYC), summing to 3.3 min.", "G₀W₀@r²SCAN quasiparticle energies with their ground state (15 atoms, 1 k-point, 3,931 bands, 260 eV screening cutoff): 38 s on 16 vCPUs (AMD EPYC).", "r²SCAN+rVV10 single point with band energies (15 atoms, 3×3×3 k-mesh, bands at 1 k-point): 6 s on 4 vCPUs (AMD EPYC 9R45).", "r²SCAN single point, 2 runs (15 atoms): 7 s (3×3×3 k-mesh) and 12 s (5×5×5 k-mesh) on 4 vCPUs (AMD EPYC).", "r²SCAN single point with band energies, 2 runs (15 atoms, 3×3×3 k-mesh): 8 s (bands at 2 k-points) and 21 s (bands at 22 k-points) on 4 vCPUs (AMD EPYC).", "r²SCAN+SOC single point with band energies (15 atoms, 3×3×3 k-mesh, with a search for the band edges over many further k-points): 18 s on 16 vCPUs (AMD EPYC).", "Together these used 32 vCPU-minutes."]}}